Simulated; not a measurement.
{"formula": "BaHo2ZnO5", "space_group": "Pnma", "property": "large polarons", "method": {"name": "r²SCAN, by Fröhlich's model and Feynman's solution of it, from the band masses, the Born charges and the vibrations at Γ", "program": "our DFT code", "known_error": "In our tests on six simple semiconductors and halides, the electrons' coupling lay within 20% of the value that follows from measurements in five (listed by Devreese, arXiv:cond-mat/0004497) and was half of it in CuCl (whose measured phonon we took from memory), and holes, edges of d or f bands and compounds of Pb, Bi or Po weren't tested; none of those tests used our PAW files with 4f in the core."}, "notes": ["With 4f held in the core, the band edges are those of the other electrons, and the real crystal may have a 4f level between them.", "Masses are in electron masses, at the polar phonons' energy from each band edge, and α is the Fröhlich coupling. The model leaves out short-range forces, which can trap a carrier whatever its α.", "The remaining notes are on the crystal's structure and ground state.", "Ho is calculated as trivalent, with its 4f electrons held in the core, so their moment and levels are left out. Its PAW file is pslibrary's, regenerated with an added f projector that was set by agreement with VASP.", "The gap in r²SCAN is usually too narrow, but the 4f levels that are left out, above all Pr's and Tb's, can really lie inside a wide gap, and make the real one narrower still."], "structure": {"cell": {"a": 12.267, "b": 5.682, "c": 7.028}, "sites": [["Ba", "4c", 0.1005, 0.25, 0.0775], ["Ho", "4c", 0.2079, 0.25, 0.6205], ["Ho", "4c", 0.4255, 0.25, 0.9006], ["Zn", "4c", 0.3492, 0.25, 0.309], ["O", "4c", 0.3988, 0.25, 0.5758], ["O", "8d", 0.0658, 0.5021, 0.6651], ["O", "8d", 0.2247, 0.0008, 0.3594]], "relaxed_in": "r²SCAN", "starting_structure": "a measured one from the Crystallography Open Database"}, "values": {"electron_frohlich_coupling": 2.56, "electron_polaron_binding_meV": 159, "electron_polaron_mass_m_e": 1.6, "hole_frohlich_coupling": 3.23, "hole_polaron_binding_meV": 202, "hole_polaron_mass_m_e": 2.7, "mean_longitudinal_polar_phonon_meV": 60}, "ground_state": {"method": "r²SCAN", "program": "our DFT code", "energy_above_hull_meV_per_atom": 0, "magnetic_order_without_4f_moments": "none"}, "notes_on_the_results": {"notes": ["ε∞ is 4.21 and ε₀ is 18.6, and 1/ε∞ − 1/ε₀, as a mean over directions, is 0.184. The longitudinal polar modes that screen most lie between 49 and 74 meV.", "Electrons, at Γ: the conductivity mass is 0.92, and α uses ⟨√m⟩² = 0.82. Summed over the polar modes, α is 2.56, and with a mean phonon of 60 meV the length √(ħ/2mω) is 8.8 Å. The polaron is bound by 159 meV, and its mass is 1.6.", "Holes, at Γ: the conductivity mass is 1.1, and α uses ⟨√m⟩² = 1.3. Summed over the polar modes, α is 3.23, and with a mean phonon of 60 meV the length √(ħ/2mω) is 7.0 Å. The polaron is bound by 202 meV, and its mass is 2.7. With the band's anisotropy, the coupling adds to the polaron's mass, to first order, as α = 4.19 would in a round band. By direction and band, the masses run from about 0.57 to 10 or more, so one mass stands for them only roughly.", "Each band within 0.12 eV of an edge is calculated out to 0.4 Å⁻¹ from it, and interpolated smoothly between the calculated directions. The conductivity mass is from the carriers' mean squared speed in those bands, by Boltzmann's weights. Their kT is set to two fifths of the phonons' energy, so that a parabolic band's current would be carried at that energy.", "For the coupling and the range of masses, a band is taken as a parabola in each direction, which understates α and the polaron's mass where it flattens further out. Where it doesn't reach the phonons' energy, the parabola is fitted where it comes nearest to that, and is rough. In the coupling, a split-off band counts by its Boltzmann factor at 300 K, or is left out if it's over 0.04 eV away and flat in some direction. A polaron's mass is the conductivity mass times the factor that Feynman's whole solution gives for the ellipsoid that best fits its band."]}, "run_times": {"this_property": ["Our DFT code, r²SCAN DFPT Γ-point phonons, permittivity and Born charges with their ground state (36 atoms, 24 k-points, 96-point k-mesh for the field's response in a reduced basis): 17 min on 16 vCPUs (AMD EPYC).", "Our DFT code, r²SCAN single point with band energies (36 atoms, 24 k-points, bands at 56 k-points): 38 s on 16 vCPUs (Intel Xeon).", "Our DFT code, r²SCAN single point with band energies (36 atoms, 24 k-points, bands at 169 k-points): 81 s on 16 vCPUs (Intel Xeon).", "Together these used 5.2 vCPU-hours."]}}